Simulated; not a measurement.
{"series": "added F (1/3 for each (1×1) cell), on bare bcc (110) faces of the class: metal", "what_changes": "the material, and with it the slab's cell and thickness", "about": "These values are gathered from the members' own records, and the series may have further members that aren't given here. A pair of members is compared in the methods that have both. The methods disagree on it if two put it in opposite orders, each by more than any stated margin, and it's otherwise too close to tell if one is within that margin. Signs are counted likewise. A percentage is null where the mean size is within the margin. Agreement between methods doesn't show that they're right.", "quantities": [{"quantity": "the mean energy of 1/2 F₂(g) → F(surface), in eV", "methods_and_checks": ["r²SCAN+rVV10, on the lowest structures that a search on learned potentials and DFT's relaxations found. A mean or a change counts from the starting surface. RPBE and rev-vdW-DF2 are single points on the r²SCAN+rVV10 structures and lattice, and of those only rev-vdW-DF2 has dispersion. The cell keeps the untreated lattice, so a modified layer can be strained. Energies have no zero-point, thermal or spin–orbit terms, and none is a barrier. Against measurements, r²SCAN+rVV10 overbound atoms on metals by a mean 12% of their bonds (28% for halogens), where RPBE erred by 5%, and its shifts of levels were off by 38%. Both missed our marks."], "members": [{"member": "bare Mo(110), at 4.8 per nm²", "note": "The added atoms lie on the surface, and break none of its back bonds.", "r²SCAN+rVV10": -4.36, "RPBE": -3.68, "rev-vdW-DF2": -4.07}, {"member": "bare Nb(110), at 4.3 per nm²", "note": "The added atoms lie on the surface, and break none of its back bonds.", "r²SCAN+rVV10": -5.14, "RPBE": -4.38, "rev-vdW-DF2": -4.76}, {"member": "bare W(110), at 4.7 per nm²", "note": "The added atoms lie on the surface, and break none of its back bonds.", "r²SCAN+rVV10": -4.19, "RPBE": -3.5, "rev-vdW-DF2": -3.91}], "agreement": {"margin": 0.03, "all methods": {"on_each_member's_sign": {"agree": 3, "disagree": 0}, "on_each_pair's_order": {"agree": 3, "disagree": 0}}, "RPBE against r²SCAN+rVV10": {"on_each_member's_sign": {"agree": 3, "disagree": 0}, "on_each_pair's_order": {"agree": 3, "disagree": 0}, "mean_difference": 0.71, "mean_absolute_difference_as_percent_of_the_mean_size": 15.6, "mean_absolute_difference_in_changes_between_members_as_percent_of_their_mean_size": 8.4}, "rev-vdW-DF2 against r²SCAN+rVV10": {"on_each_member's_sign": {"agree": 3, "disagree": 0}, "on_each_pair's_order": {"agree": 3, "disagree": 0}, "mean_difference": 0.317, "mean_absolute_difference_as_percent_of_the_mean_size": 6.9, "mean_absolute_difference_in_changes_between_members_as_percent_of_their_mean_size": 10.5}}}, {"quantity": "the change of the work function, in eV", "methods_and_checks": ["r²SCAN+rVV10, on the lowest structures that a search on learned potentials and DFT's relaxations found. A mean or a change counts from the starting surface. RPBE and rev-vdW-DF2 are single points on the r²SCAN+rVV10 structures and lattice, and of those only rev-vdW-DF2 has dispersion. The cell keeps the untreated lattice, so a modified layer can be strained. Energies have no zero-point, thermal or spin–orbit terms, and none is a barrier. Against measurements, r²SCAN+rVV10 overbound atoms on metals by a mean 12% of their bonds (28% for halogens), where RPBE erred by 5%, and its shifts of levels were off by 38%. Both missed our marks."], "members": [{"member": "bare Mo(110), at 4.8 per nm²", "r²SCAN+rVV10": 0.06, "RPBE": 0.09, "rev-vdW-DF2": 0.1}, {"member": "bare Nb(110), at 4.3 per nm²", "r²SCAN+rVV10": -0.21, "RPBE": -0.17, "rev-vdW-DF2": -0.12}, {"member": "bare W(110), at 4.7 per nm²", "r²SCAN+rVV10": 0.09, "RPBE": 0.1, "rev-vdW-DF2": 0.13}], "agreement": {"margin": 0.03, "all methods": {"on_each_member's_sign": {"agree": 3, "disagree": 0}, "on_each_pair's_order": {"agree": 2, "disagree": 0, "too_close_to_tell": 1}}, "RPBE against r²SCAN+rVV10": {"on_each_member's_sign": {"agree": 3, "disagree": 0}, "on_each_pair's_order": {"agree": 2, "disagree": 0, "too_close_to_tell": 1}, "mean_difference": 0.0267, "mean_absolute_difference_as_percent_of_the_mean_size": 22.2, "mean_absolute_difference_in_changes_between_members_as_percent_of_their_mean_size": 10.0}, "rev-vdW-DF2 against r²SCAN+rVV10": {"on_each_member's_sign": {"agree": 3, "disagree": 0}, "on_each_pair's_order": {"agree": 2, "disagree": 0, "too_close_to_tell": 1}, "mean_difference": 0.0567, "mean_absolute_difference_as_percent_of_the_mean_size": 47.2, "mean_absolute_difference_in_changes_between_members_as_percent_of_their_mean_size": 16.7}}}]}